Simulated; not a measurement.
{"formula": "CaCrGe2O6", "space_group": "P2_1/c", "property": "magnetic ground state among collinear orders", "method": {"name": "r²SCAN+U (U = 1 eV on Cr)", "program": "dft", "known_error": "On oxides and halides with a U in our tests, it told rightly whether a magnet has a net moment or is an antiferromagnet in 158 of 184, missed measured ordered moments by 0.3 μB on average, and gave an order to 10 of 11 that really have none. Its competing phases and elements may have used any of our builds. Put on one zero, their energies agreed within 0.13 meV per atom in nine of ten, but about one magnetic run in fifty ended in another state."}, "notes": ["The moments are spins alone, and a site's is that within a sphere whose radius is about 0.4 of its atom's shortest bond.", "In our tests on oxides, the gap in r²SCAN with a U missed measured ones by 0.5 eV on average, and was about as often too wide as too narrow."], "caution": "Some of these results are doubtful; see the notes after them.", "structure": {"cell": {"a": 10.253, "b": 9.303, "c": 5.219, "beta": 104.4}, "sites": [["Ca", "4e", 0.2152, 0.0502, 0.192], ["Cr", "4e", 0.2717, 0.6603, 0.249], ["Ge", "4e", 0.0092, 0.1481, 0.5989], ["Ge", "4e", 0.4491, 0.1508, 0.7906], ["O", "4e", 0.0631, 0.5231, 0.2371], ["O", "4e", 0.0993, 0.2513, 0.4099], ["O", "4e", 0.1574, 0.6773, 0.8733], ["O", "4e", 0.3473, 0.018, 0.6226], ["O", "4e", 0.3773, 0.6306, 0.6256], ["O", "4e", 0.3987, 0.1926, 0.088]], "relaxed_in": "r²SCAN+U (U = 1 eV on Cr)", "starting_structure": "a calculated one from the Materials Project"}, "values": {"magnetic_order": "antiferromagnetic", "kind_of_order_is_decided_in_this_method": true, "net_moment_μB_per_formula_unit": 0.0, "site_moments_μB": {"Cr": [3.06, -3.06]}, "list_of_orders": [{"order": "spins opposed in all of the Cr–Cr pairs at 3.13 Å, none at 5.60 Å and all at 6.24 Å", "energy_meV_per_magnetic_atom": -21}, {"order": "the ground state's order (spins opposed in all of the Cr–Cr pairs at 3.13 Å, all at 5.60 Å and all at 6.24 Å)", "energy_meV_per_magnetic_atom": -21}, {"order": "spins opposed in all of the Cr–Cr pairs at 3.13 Å, none at 5.60 Å and none at 6.24 Å", "energy_meV_per_magnetic_atom": -19.7}, {"order": "spins opposed in all of the Cr–Cr pairs at 3.13 Å, all at 5.60 Å and none at 6.24 Å", "energy_meV_per_magnetic_atom": -19.6}, {"order": "parallel spins", "energy_meV_per_magnetic_atom": 0}]}, "ground_state": {"method": "r²SCAN+U", "program": "dft", "energy_above_hull_meV_per_atom": 133}, "notes_on_the_results": {"notes": ["By their coarse meshes of k-points, the list's energies can be several meV off.", "Spins are opposed in all of the Cr–Cr pairs at 3.10 Å. The spins form alternating (001) layers, 2.5 Å apart.", "This is the lowest state found from 13 collinear starts. The list's distances and energies, per Cr, are from rougher runs with fewer k-points, on the structure relaxed from parallel spins. With the two compared states relaxed and with the full k-points, this state lies 25 meV per Cr below parallel spins. The order that is lowest in the list has no final run to set against this one, so the pattern of the opposed spins is in doubt. The list leaves out further states, from −11.4 up.", "The electrons with a U may settle in several states, and this is the lowest that a search found in this cell."]}}